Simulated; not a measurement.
{"formula": "EuCdGeSe4", "space_group": "Ama2", "property": "the f ion's valence, multiplet and levels, and the gap that they leave", "method": {"name": "the Hubbard-I limit, starting from the crystal as relaxed in r²SCAN+rVV10", "program": "Elk 10.2.4; Quantum ESPRESSO 7.5 for the free ion's tabulated level and orbital", "run_in": "PBEsol", "as_run": ["Hubbard-I limit, from all-electron PBEsol without spin in Elk, with Eu's 4f electrons held in its core. The model omits their mixing with the bands, and their crystal field. The count is changed on every Eu at once, so a dilute one's levels may differ."], "by_quantity": ["band gap: PBEsol with Hubbard-I f levels; probably, if the other bands' is wider than in PBEsol", "effective moment of the f ion: the free ion's multiplets, at 300 K", "valence of the f ion: Hubbard-I limit"], "in_general": "All-electron PBEsol holds the f electrons in the core. Half an electron more or fewer gives the energy to gain or lose one. The free ion's multiplets are added, scaled to the lanthanides' measured spectra and ionisation energies (NIST). Mixing, crystal field and relaxation are left out. The loss energy is within 0.4 eV of EuO's and Ce₂O₃'s measured gaps, the gain energy 1 eV under Eu₂O₃'s (arXiv:1203.6771, cond-mat/0503667). Elk gives the crystal's levels, Quantum ESPRESSO the free ion's level and orbital, and TRIQS its multiplets. Our own scripts integrate the orbital's repulsion, add these up and choose the valence.", "caveats": ["The f level, and any gap that it sets, moves by about 0.3 eV with the size of the sphere in which the f electrons are held."]}, "notes": ["Hubbard-I limit, from all-electron PBEsol without spin in Elk, with Eu's 4f electrons held in its core. The model omits their mixing with the bands, and their crystal field. The count is changed on every Eu at once, so a dilute one's levels may differ.", "The free ion's ground multiplet is ⁸S7/2, with g = 1.99 and a saturated moment of 7.0 μB, and the next lies 3.2 eV higher. Its effective moment at 300 K is 7.9 μB."], "values": {"f_ion's_valence_in_the_Hubbard-I_limit": 2, "energy_to_lift_an_f_electron_into_the_empty_bands_in_the_Hubbard-I_limit_in_eV": 1.9, "energy_to_bring_an_electron_from_the_filled_bands_into_the_f_shell_in_the_Hubbard-I_limit_in_eV": null, "gap_in_the_Hubbard-I_limit_where_it_is_zero_or_a_4f_level_sets_it_in_eV": "1.9 (probably, if the other bands' is wider than in PBEsol)", "PBEsol_gap_of_the_bands_other_than_f_at_the_valence_in_the_Hubbard-I_limit_in_eV": 1.2, "free_f_ion's_effective_moment_at_300_K_in_μB": 7.9}, "structure": {"cell": {"a": 10.652, "b": 10.514, "c": 6.694}, "sites": [["Eu", "4a", 0, 0, 0], ["Cd", "4b", 0.25, 0.1705, 0.4407], ["Ge", "4b", 0.25, 0.282, 0.9879], ["Se", "4b", 0.25, 0.0869, 0.8042], ["Se", "4b", 0.25, 0.4388, 0.74], ["Se", "8c", 0.0714, 0.2711, 0.2011]], "relaxed_in": "r²SCAN+rVV10", "starting_structure": "a measured one from the Crystallography Open Database"}, "notes_on_the_results": {"notes": ["Eu is divalent here, with seven 4f electrons. For each Eu, it would cost 1.9 eV to lift one into the empty bands. The cost of adding one to a divalent ion is too high to be calculated.", "With divalent Eu, the other bands have a gap of 1.2 eV, which PBEsol usually makes 1 to 2 eV too small. Since the other bands' true gap is wider, the smallest is probably that from 4f to the empty bands, here 1.9 eV."], "on_the_method": {"caveats": ["Since the other bands' true gap is wider, the smallest is probably that from 4f to the empty bands, here 1.9 eV."]}}, "run_times": {"this_calculation": ["Elk, PBEsol all-electron ground state with f electrons in the core, 2 runs (14 atoms): 5.5 to 7.3 min each on 16 vCPUs (Intel Xeon)."]}}